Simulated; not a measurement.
{"formula": "Na3CuO2", "space_group": "Ibam", "property": "relaxed structure and formation energy", "method": {"name": "r²SCAN", "program": "dft", "known_error": "On oxides and halides in our tests, it missed measured formation enthalpies by 0.07 eV per atom and volumes by 1% on average. Its competing phases and elements may have used any of our builds. Put on one zero, their energies agreed within 0.13 meV per atom in nine of ten, but about one magnetic run in fifty ended in another state."}, "notes": ["A learned potential took the relaxation's first steps, and DFT finished it. No distortion of lower symmetry was looked for, except any that an order of spins or orbitals brings, so the crystal may be unstable against one.", "The hull is built from a list of measured and predicted phases of these elements, in the same method. Most of those were relaxed by a learned potential and then loosely by DFT, which in a few left the potential's cell as it was.", "In our tests the cohesive energies of 22 transition metals missed by 0.4 eV per atom on average, and a compound carries its elements' errors in proportion.", "A label such as Na1 counts that element's sites, in the structure's order.", "The formation energy is relative to bcc Na, fcc Cu and O₂ molecules.", "The relaxed crystal is itself among the listed phases, one from the Materials Project.", "r²SCAN binds monovalent Cu in oxides too weakly against divalent Cu and the metal, by about 0.1 eV for each Cu atom in our test against measurement. So it makes Cu₂O unstable against CuO and Cu, though the real one is stable.", "r²SCAN puts Cu's and Ag's filled d levels too high, so such a compound's gap is typically 0.8 to 1.5 eV too narrow, and can close."], "structure": {"cell": {"a": 5.251, "b": 10.404, "c": 5.902}, "sites": [["Na", "4a", 0, 0, 0.25], ["Na", "8g", 0, 0.2618, 0.25], ["Cu", "4d", 0.5, 0, 0], ["O", "8j", 0.2482, 0.1257, 0]], "relaxed_in": "r²SCAN", "before_relaxation": {"source": "a calculated one from the Open Quantum Materials Database", "space_group": "Ibam", "cell": {"a": 5.27, "b": 10.443, "c": 5.868}, "sites": [["Na", "4a", 0, 0, 0.25], ["Na", "8g", 0, 0.2617, 0.25], ["Cu", "4d", 0.5, 0, 0], ["O", "8j", 0.2476, 0.1257, 0]]}}, "values": {"formation_energy_eV_per_atom": -1.234, "energy_above_hull_meV_per_atom": 7, "cohesive_energy_eV_per_atom": 3.37, "band_gap_eV": 1.56, "gap_is_direct": false, "least_direct_gap_eV": 1.68, "density_g_per_cm3": 3.39, "volume_Å3_per_atom": 13.44, "magnetic_order": "none", "dimensions_of_bonding": 3, "is_polar": false, "nearest_neighbours_Å": {"Cu–O": 1.86, "Na–O": 2.3}, "neighbours": {"Na1": "4 O at 2.36 Å [NaO₄ tetrahedron, angles 103 to 113°]", "Na2": "4 O (2 at 2.30 and 2 at 2.43 Å) [NaO₄ tetrahedron, angles 102 to 119°]", "Cu": "2 O at 1.86 Å (180° apart)", "O": "1 Cu at 1.86 Å and 6 Na (2 at 2.30, 2 at 2.36 and 2 at 2.43 Å)"}, "shortest_distances_of_other_pairs_Å": {"Na–Na": 2.64, "Na–Cu": 2.88, "Cu–Cu": 2.95}, "lowest_mixture_of_other_formulas": [{"formula": "Na4Cu2O3", "space_group": "I4_1/a", "share_of_atoms": 0.75, "formation_energy_eV_per_atom": -1.198, "structure_is_by_analogy": true}, {"formula": "Na2O", "space_group": "Fm-3m", "share_of_atoms": 0.25, "formation_energy_eV_per_atom": -1.356, "structure_is_from": "the Materials Project"}], "energy_above_that_mixture_meV_per_atom": 3}, "notes_on_the_results": {"notes": ["Through its 4 O, Na1 shares edges with 4 Na, and corners with 12 Na (Na–O–Na 101 to 177°). Through its 4 O, Na2 shares edges with 5 Na, and corners with 10 Na (Na–O–Na 101 to 177°). That count leaves out Cu.", "The crystal lies 7 meV per atom above another structure of this formula, one from the Materials Project in space group P4_2/mnm. That structure has a formation energy of −1.242 eV per atom and 16.7 Å³ per atom, and is listed with 24 atoms in its primitive cell. On its own mesh of k-points, that structure's gap is 1.8 eV in r²SCAN.", "No moments survive from a start with parallel spins.", "The band gap is indirect, from the zone-boundary point k = (0, 1, 0) to Γ. The least direct gap lies at Γ. Here k is in the reciprocal axes of the conventional cell."]}, "run_times": {"relaxation_and_ground_state": ["The learned potential PET-MAD, first guess at the structure, which DFT may not use (12 atoms): 16 s on 4 vCPUs (Intel Xeon).", "r²SCAN single point, 2 runs (12 atoms): 12 s (240 k-points) and 14 s (72 k-points, spin-polarised) on 4 vCPUs (Intel Xeon).", "r²SCAN relaxation (12 atoms, 72 k-points, 6 steps): 13 s on 4 vCPUs (Intel Xeon).", "r²SCAN single point with band energies, 2 runs (12 atoms, 72 k-points): 8 s (bands at 8 k-points) and 14 s (bands at 80 k-points) on 4 vCPUs (Intel Xeon).", "Together these used 5.1 vCPU-minutes."]}}